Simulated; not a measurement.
{"material": "Ga on AlGaSb₂(110)", "family": "semiconductors under one contact", "design": {"semiconductor": "AlGaSb2", "face": "(110)", "contact": "Ga"}, "name": "Ga on AlGaSb₂(110)", "semiconductor": "AlGaSb2", "semiconductor_face": "(110)", "contact": "Ga", "contact_structure": "α-gallium", "contact_space_group": "Cmce", "spin": "none, so any magnetic order is left out", "terminating_element": null, "segregated_element": null, "method": "Periodic cells of alternating semiconductor and contact, each with two interfaces and its own orientation of the contact, which takes the strain. The learned potential PET-MAD chose each cell's endings and arrangement. Our DFT code then relaxed all but the semiconductor's middle in r²SCAN (PAW, 480 eV). A barrier joins r²SCAN's Fermi level to the bulk's HSE06 band edges through the electrostatic potential in that middle, with spin–orbit coupling in the valence edge. It and the interface energy are means of the cell's two interfaces. The interface energy is against the bulk semiconductor and the strained contact, whose strain energy is the learned potential's, at the chemical potentials given, which are in the middle of any range that is left free, and against the pure element for any added atoms. That with no reservoir has each cell at the potentials that favour it least, of those that the two crystals allow with the difference between the two mixed elements held as given. A relaxation has settled once its forces are under 0.12 eV/Å and the next step promises under 0.03 eV, or once they are under 0.35 eV/Å and two steps have gained under 0.03 eV.", "check_against_measurements": {"summary": "The calculated electron barriers were compared with 84 published values, for cleanly laid metals and a few silicides on 16 semiconductors, and their difference between two semiconductors under one contact was 0.42 eV off (root mean square), or 0.38 eV without two partly finished cases. Diamond, SiC, GaN and ZnO were then set aside, as their barriers had been 0.6 to 1.2 eV off in separate checks of changing the contact, and on the other eleven it was 0.30 eV off, against 0.58 eV for predicting none, with barriers that were 0.16 eV too low on average, and nearly 0.4 eV on ZnS, ZnTe and CdTe. The difference between two contacts on one III–V crystal was worse than predicting none, and so was that between two nitrides or other such compounds on Si or Ge. On Ge, counting a later comparison, six of the seven contacts that were calculated under 0.35 eV measure 0.49 to 0.60. The ordered alloys, InAs, GaSb, AlSb, AlP, BP, BAs, BeTe, CdSe, the polar faces of CdS, compound contacts on any of these but Si and Ge, hole barriers, interface energies and the effect of changing the face are unchecked.", "properties": {"electron barrier": {"bar": "missed, with an error in a change of 0.42 eV, against a bar of 0.40 and 1.50 for predicting no change, once two partly finished cases are counted", "least_change_taken_as_resolved": "0.45 eV"}}, "failed": {"a barrier's change between two contacts on one III–V crystal": "an error in a change of 0.22 eV, against a bar of 0.40 and 0.17 for predicting no change", "a barrier's change between two nitrides or other such compounds on Si or Ge": "an error in a change of 0.36 eV, against a bar of 0.40 and 0.26 for predicting no change"}}, "notes": ["every interface is clean and at 0 K; the search lets the outer 3 to 4 Å of each crystal mix, which for a reactive metal can take up most or all of the contact, as that may be only 11 Å thick", "the search is short and can miss the lowest arrangement, and the barriers have no image lowering or band bending", "the k-mesh is shifted to leave out the zone's centre, so states at a band's very edge aren't sampled; a negative barrier means that the Fermi level lies in the band, and its size is rough", "VASP supplied the band edges' small steps from the k-mesh to the true extrema, and the spin–orbit shift", "the two mixed elements' chemical potentials differ as the energies of formation of AlSb and GaSb do, or as nearly as the contact allows", "AlGaSb₂ is an ordered crystal, which stands for the alloy with equal parts", "a parent compound's calculated gap is 0.2 to 0.4 eV too narrow, so this crystal's is probably narrower than the real alloy's"], "caution": "Some of these results are doubtful; see the notes after them.", "electron_barrier_eV": 0.6, "hole_barrier_eV": 0.25, "hse06_band_gap_eV": 0.85, "interface_energy_J_per_m2": 0.62, "interface_energy_with_no_reservoir_J_per_m2": 0.62, "values_are": "means over the cells", "cells_without_a_result": 0, "barrier_standard_error_eV": 0.07, "barrier_standard_error_is": "from the 0.14 eV by which such a contact's cells usually scatter", "chemical_potentials_against_the_elements_eV": {"Al": -0.07, "Ga": 0.0, "Sb": -0.46}, "cells": [{"contact_face": "(010)", "contact_strains_percent": [2.9, -3.3], "area_angstrom2": 80.4, "formula": "Al19Ga82Sb39", "electron_barrier_eV": 0.71, "hole_barrier_eV": 0.14, "interface_energy_J_per_m2": 0.56, "k_mesh": [4, 2, 1], "largest_force_eV_per_angstrom": 0.055, "relaxation_settled": true, "thickest_mixed_layer_angstrom": 0.0, "contact_atoms": 60, "contact_atoms_over_3.6_angstrom_from_the_semiconductors": 44, "structure_from_the_learned_potential": {"lattice_angstrom": [[0.0, 6.152, 0.0], [-13.075, 0.0, 0.0], [-2.917, 3.167, 43.785]], "species": ["Ga", "Ga", "Ga", "Ga", "Ga", "Ga", "Ga", "Ga", "Ga", "Ga", "Ga", "Ga", "Ga", "Ga", "Ga", "Ga", "Ga", "Sb", "Ga", "Sb", "Sb", "Sb", "Sb", "Al", "Al", "Sb", "Al", "Ga", "Sb", "Ga", "Sb", "Ga", "Sb", "Sb", "Al", "Sb", "Al", "Sb", "Al", "Ga", "Sb", "Ga", "Sb", "Ga", "Sb", "Sb", "Al", "Sb", "Al", "Sb", "Al", "Ga", "Sb", "Ga", "Sb", "Ga", "Sb", "Sb", "Al", "Sb", "Al", "Sb", "Al", "Ga", "Sb", "Ga", "Sb", "Ga", "Sb", "Sb", "Sb", "Sb", "Al", "Al", "Al", "Ga", "Ga", "Ga", "Sb", "Sb", "Sb", "Al", "Sb", "Sb", "Sb", "Al", "Al", "Sb", "Ga", "Sb", "Ga", "Sb", "Ga", "Ga", "Ga", "Ga", "Al", "Ga", "Ga", "Ga", "Ga", "Ga", "Ga", "Ga", "Ga", "Ga", "Ga", "Ga", "Ga", "Ga", "Ga", "Ga", "Ga", "Ga", "Ga", "Ga", "Ga", "Ga", "Ga", "Ga", "Ga", "Ga", "Ga", "Ga", "Ga", "Ga", "Ga", "Ga", "Ga", "Ga", "Ga", "Ga", "Ga", "Ga", "Ga", "Ga", "Ga", "Ga", "Ga", "Ga"], "cartesian_positions_angstrom": [[-3.444, 2.158, -16.171], [-11.731, 5.512, -16.107], [-6.861, 5.133, -16.055], [-8.24, 2.59, -15.864], [-1.038, 0.743, -15.724], [-12.42, 2.89, -15.512], [-2.832, 4.85, -15.541], [-5.772, 1.323, -15.637], [-9.351, 0.221, -15.721], [-1.788, 2.785, -14.276], [-10.326, 2.491, -14.344], [-4.899, 5.239, -14.265], [-0.363, 4.917, -14.195], [-6.381, 3.202, -13.977], [-8.708, 4.548, -14.04], [-0.033, 6.085, -12.049], [-4.423, 0.081, -12.067], [-2.171, 1.548, -11.96], [-8.682, 5.999, -12.006], [-10.848, 1.399, -11.992], [-6.614, 1.582, -11.876], [-4.36, 4.67, -9.867], [-13.049, 4.604, -9.832], [-2.186, 3.126, -9.816], [-10.878, 3.04, -9.861], [-8.713, 4.601, -9.749], [-6.53, 3.113, -9.725], [0.003, 6.146, -7.646], [-2.173, 1.552, -7.646], [-4.339, 6.145, -7.643], [-10.907, 1.551, -7.638], [-8.733, 6.173, -7.61], [-6.521, 1.522, -7.599], [-8.716, 4.62, -5.448], [-10.896, 3.076, -5.448], [-4.358, 4.62, -5.448], [-6.537, 3.076, -5.448], [0.0, 4.62, -5.448], [-2.179, 3.076, -5.448], [-8.716, 0.0, -3.269], [-10.896, 1.532, -3.269], [-4.358, 0.0, -3.269], [-6.537, 1.532, -3.269], [0.0, 0.0, -3.269], [-2.179, 1.532, -3.269], [-8.716, 4.62, -1.09], [-10.896, 3.076, -1.09], [-4.358, 4.62, -1.09], [-6.537, 3.076, -1.09], [0.0, 4.62, -1.09], [-2.179, 3.076, -1.09], [-8.716, 0.0, 1.09], [-10.896, 1.532, 1.09], [-4.358, 0.0, 1.09], [-6.537, 1.532, 1.09], [0.0, 0.0, 1.09], [-2.179, 1.532, 1.09], [-8.716, 4.62, 3.269], [-10.896, 3.076, 3.269], [-4.358, 4.62, 3.269], [-6.537, 3.076, 3.269], [0.0, 4.62, 3.269], [-2.179, 3.076, 3.269], [-8.716, 0.0, 5.448], [-10.896, 1.532, 5.448], [-4.358, 0.0, 5.448], [-6.537, 1.532, 5.448], [0.0, 0.0, 5.448], [-2.179, 1.532, 5.448], [-4.361, 4.609, 7.618], [-8.721, 4.607, 7.62], [-0.009, 4.61, 7.627], [-10.904, 3.07, 7.625], [-2.187, 3.065, 7.635], [-6.54, 3.069, 7.631], [-8.72, 6.161, 9.786], [-4.359, 6.129, 9.808], [-0.02, 6.149, 9.806], [-10.91, 1.539, 9.808], [-2.188, 1.535, 9.829], [-6.536, 1.523, 9.812], [-10.913, 3.166, 11.928], [-4.374, 4.548, 11.962], [-8.702, 4.633, 11.962], [-0.046, 4.649, 12.01], [-6.566, 3.042, 12.009], [-2.183, 3.04, 12.044], [-10.866, 1.599, 14.057], [-4.389, 6.051, 14.125], [-2.211, 1.456, 14.22], [-8.759, 6.1, 14.18], [-6.556, 1.472, 14.178], [-13.004, 6.142, 14.226], [-12.112, 4.908, 16.162], [-4.408, 4.83, 16.269], [-9.392, 4.948, 16.276], [-3.286, 2.534, 16.422], [-10.789, 2.72, 16.454], [-6.04, 2.489, 16.6], [-8.456, 2.965, 17.777], [-10.769, 0.545, 17.816], [-12.961, 3.058, 17.931], [-4.642, 0.706, 17.952], [-6.336, 4.677, 18.023], [-2.475, 4.55, 18.056], [-8.046, 0.391, 17.921], [-1.937, 1.48, 18.294], [-0.178, 5.819, 18.22], [-5.835, 4.076, 20.409], [-2.645, 0.98, 20.628], [-12.516, 3.88, 20.312], [-9.197, 0.814, 20.198], [-8.587, 3.504, 20.264], [-5.347, 0.601, 20.383], [-2.243, 3.589, 20.414], [-11.911, 0.342, 20.337], [-4.262, 2.558, 21.956], [-0.997, 5.44, 21.904], [-10.741, 2.37, 21.688], [-7.497, 5.641, 21.774], [-6.984, 2.131, 21.819], [-3.828, 5.173, 21.944], [-0.411, 1.927, 21.86], [-10.278, 4.949, 21.673], [-7.601, 2.419, 24.242], [-4.248, 5.682, 24.35], [-0.99, 2.479, 24.254], [-10.744, 5.38, 24.091], [-10.296, 1.854, 24.092], [-7.021, 5.101, 24.222], [-3.733, 2.083, 24.35], [-0.418, 5.082, 24.313], [-5.983, 1.029, 25.727], [-2.627, 4.134, 25.765], [-12.162, 0.747, 25.809], [-9.163, 4.021, 25.621], [-8.763, 0.516, 25.894], [-5.371, 3.625, 25.78], [-1.922, 0.549, 25.773], [-11.862, 3.37, 25.568]]}, "structure_relaxed_in_r2scan": {"lattice_angstrom": [[0.0, 6.152, 0.0], [-13.075, 0.0, 0.0], [-2.911, 3.173, 43.843]], "species": ["Ga", "Ga", "Ga", "Ga", "Ga", "Ga", "Ga", "Ga", "Ga", "Ga", "Ga", "Ga", "Ga", "Ga", "Ga", "Ga", "Ga", "Sb", "Ga", "Sb", "Sb", "Sb", "Sb", "Al", "Al", "Sb", "Al", "Ga", "Sb", "Ga", "Sb", "Ga", "Sb", "Sb", "Al", "Sb", "Al", "Sb", "Al", "Ga", "Sb", "Ga", "Sb", "Ga", "Sb", "Sb", "Al", "Sb", "Al", "Sb", "Al", "Ga", "Sb", "Ga", "Sb", "Ga", "Sb", "Sb", "Al", "Sb", "Al", "Sb", "Al", "Ga", "Sb", "Ga", "Sb", "Ga", "Sb", "Sb", "Sb", "Sb", "Al", "Al", "Al", "Ga", "Ga", "Ga", "Sb", "Sb", "Sb", "Al", "Sb", "Sb", "Sb", "Al", "Al", "Sb", "Ga", "Sb", "Ga", "Sb", "Ga", "Ga", "Ga", "Ga", "Al", "Ga", "Ga", "Ga", "Ga", "Ga", "Ga", "Ga", "Ga", "Ga", "Ga", "Ga", "Ga", "Ga", "Ga", "Ga", "Ga", "Ga", "Ga", "Ga", "Ga", "Ga", "Ga", "Ga", "Ga", "Ga", "Ga", "Ga", "Ga", "Ga", "Ga", "Ga", "Ga", "Ga", "Ga", "Ga", "Ga", "Ga", "Ga", "Ga", "Ga", "Ga", "Ga", "Ga"], "cartesian_positions_angstrom": [[-3.404, 2.136, -16.194], [-11.725, 5.51, -16.064], [-6.909, 5.09, -16.017], [-8.24, 2.615, -15.886], [-1.027, 0.726, -15.761], [-12.41, 2.892, -15.571], [-2.814, 4.82, -15.593], [-5.769, 1.28, -15.684], [-9.364, 0.257, -15.716], [-1.738, 2.748, -14.287], [-10.342, 2.444, -14.342], [-4.87, 5.272, -14.286], [-0.377, 4.932, -14.178], [-6.353, 3.194, -14.01], [-8.792, 4.55, -14.027], [-0.041, 6.086, -12.025], [-4.435, 0.078, -12.061], [-2.17, 1.554, -11.967], [-8.683, 5.992, -11.986], [-10.851, 1.401, -11.974], [-6.628, 1.603, -11.899], [-4.367, 4.681, -9.856], [-13.05, 4.606, -9.818], [-2.189, 3.132, -9.81], [-10.872, 3.046, -9.838], [-8.713, 4.609, -9.73], [-6.533, 3.114, -9.72], [0.001, 6.146, -7.637], [-2.179, 1.542, -7.647], [-4.345, 6.148, -7.633], [-10.909, 1.539, -7.63], [-8.733, 6.176, -7.598], [-6.526, 1.515, -7.598], [-8.716, 4.62, -5.448], [-10.896, 3.076, -5.448], [-4.358, 4.62, -5.448], [-6.537, 3.076, -5.448], [0.0, 4.62, -5.448], [-2.179, 3.076, -5.448], [-8.716, 0.0, -3.269], [-10.896, 1.532, -3.269], [-4.358, 0.0, -3.269], [-6.537, 1.532, -3.269], [0.0, 0.0, -3.269], [-2.179, 1.532, -3.269], [-8.716, 4.62, -1.09], [-10.896, 3.076, -1.09], [-4.358, 4.62, -1.09], [-6.537, 3.076, -1.09], [0.0, 4.62, -1.09], [-2.179, 3.076, -1.09], [-8.716, 0.0, 1.09], [-10.896, 1.532, 1.09], [-4.358, 0.0, 1.09], [-6.537, 1.532, 1.09], [0.0, 0.0, 1.09], [-2.179, 1.532, 1.09], [-8.716, 4.62, 3.269], [-10.896, 3.076, 3.269], [-4.358, 4.62, 3.269], [-6.537, 3.076, 3.269], [0.0, 4.62, 3.269], [-2.179, 3.076, 3.269], [-8.716, 0.0, 5.448], [-10.896, 1.532, 5.448], [-4.358, 0.0, 5.448], [-6.537, 1.532, 5.448], [0.0, 0.0, 5.448], [-2.179, 1.532, 5.448], [-4.361, 4.618, 7.618], [-8.723, 4.615, 7.619], [-0.006, 4.616, 7.622], [-10.903, 3.072, 7.624], [-2.186, 3.073, 7.63], [-6.539, 3.076, 7.628], [-8.72, 6.165, 9.779], [-4.36, 6.133, 9.8], [-0.018, 6.157, 9.788], [-10.91, 1.535, 9.806], [-2.188, 1.528, 9.813], [-6.537, 1.519, 9.804], [-10.911, 3.159, 11.933], [-4.372, 4.56, 11.952], [-8.704, 4.636, 11.947], [-0.04, 4.657, 11.98], [-6.561, 3.05, 11.99], [-2.181, 3.05, 12.012], [-10.879, 1.569, 14.052], [-4.374, 6.06, 14.114], [-2.2, 1.467, 14.184], [-8.758, 6.082, 14.17], [-6.555, 1.471, 14.155], [-13.015, 6.109, 14.213], [-12.143, 4.874, 16.153], [-4.4, 4.864, 16.282], [-9.38, 4.967, 16.28], [-3.29, 2.543, 16.382], [-10.76, 2.729, 16.447], [-6.053, 2.528, 16.559], [-8.418, 2.976, 17.754], [-10.774, 0.511, 17.845], [-12.894, 3.031, 18.001], [-4.64, 0.763, 17.948], [-6.369, 4.681, 17.988], [-2.475, 4.576, 18.088], [-8.041, 0.426, 17.846], [-1.946, 1.523, 18.281], [-0.194, 5.862, 18.185], [-5.798, 4.092, 20.36], [-2.626, 0.985, 20.634], [-12.509, 3.866, 20.389], [-9.246, 0.809, 20.155], [-8.596, 3.449, 20.269], [-5.34, 0.604, 20.375], [-2.245, 3.559, 20.423], [-11.939, 0.286, 20.356], [-4.29, 2.538, 21.98], [-1.03, 5.384, 21.958], [-10.738, 2.328, 21.716], [-7.508, 5.669, 21.704], [-6.945, 2.176, 21.842], [-3.788, 5.171, 21.956], [-0.421, 1.856, 21.883], [-10.245, 4.941, 21.715], [-7.599, 2.465, 24.246], [-4.334, 5.661, 24.334], [-0.922, 2.427, 24.265], [-10.797, 5.378, 24.11], [-10.292, 1.917, 24.127], [-7.026, 5.146, 24.14], [-3.68, 2.076, 24.351], [-0.441, 5.056, 24.354], [-5.956, 1.058, 25.753], [-2.59, 4.054, 25.792], [-12.222, 0.747, 25.844], [-9.098, 4.108, 25.633], [-8.748, 0.591, 25.89], [-5.36, 3.646, 25.802], [-2.003, 0.516, 25.797], [-11.866, 3.396, 25.65]]}}, {"contact_face": "(021)", "contact_strains_percent": [4.2, -2.5], "area_angstrom2": 107.2, "formula": "Al28Ga95Sb56", "electron_barrier_eV": 0.54, "hole_barrier_eV": 0.31, "interface_energy_J_per_m2": 0.63, "k_mesh": [4, 2, 1], "largest_force_eV_per_angstrom": 0.074, "relaxation_settled": true, "thickest_mixed_layer_angstrom": 0.0, "contact_atoms": 67, "contact_atoms_over_3.6_angstrom_from_the_semiconductors": 50, "structure_from_the_learned_potential": {"lattice_angstrom": [[8.716, 0.0, 0.0], [0.0, 12.304, 0.0], [3.002, 5.435, 42.983]], "species": ["Ga", "Ga", "Ga", "Ga", "Ga", "Ga", "Ga", "Ga", "Ga", "Ga", "Ga", "Ga", "Ga", "Ga", "Ga", "Ga", "Ga", "Ga", "Ga", "Ga", "Ga", "Ga", "Ga", "Al", "Al", "Sb", "Al", "Al", "Sb", "Sb", "Sb", "Sb", "Ga", "Sb", "Sb", "Sb", "Ga", "Ga", "Ga", "Sb", "Sb", "Al", "Sb", "Sb", "Al", "Al", "Al", "Ga", "Sb", "Ga", "Sb", "Ga", "Ga", "Sb", "Sb", "Sb", "Al", "Sb", "Al", "Sb", "Al", "Sb", "Al", "Ga", "Sb", "Ga", "Sb", "Ga", "Sb", "Ga", "Sb", "Sb", "Al", "Sb", "Al", "Sb", "Al", "Sb", "Al", "Ga", "Sb", "Ga", "Sb", "Ga", "Sb", "Ga", "Sb", "Sb", "Al", "Sb", "Al", "Sb", "Al", "Sb", "Al", "Ga", "Sb", "Ga", "Sb", "Ga", "Sb", "Ga", "Sb", "Sb", "Sb", "Sb", "Sb", "Al", "Al", "Al", "Al", "Ga", "Sb", "Ga", "Sb", "Ga", "Sb", "Ga", "Sb", "Al", "Sb", "Sb", "Al", "Sb", "Al", "Sb", "Al", "Sb", "Sb", "Ga", "Ga", "Ga", "Sb", "Sb", "Ga", "Ga", "Ga", "Ga", "Ga", "Ga", "Ga", "Ga", "Ga", "Ga", "Ga", "Ga", "Ga", "Ga", "Ga", "Ga", "Ga", "Ga", "Ga", "Ga", "Ga", "Ga", "Ga", "Ga", "Ga", "Ga", "Ga", "Ga", "Ga", "Ga", "Ga", "Ga", "Ga", "Ga", "Ga", "Ga", "Ga", "Ga", "Ga", "Ga", "Ga", "Ga", "Ga", "Ga", "Ga"], "cartesian_positions_angstrom": [[1.198, 4.86, -19.859], [7.472, 10.514, -20.183], [3.994, 10.978, -20.128], [6.192, 2.073, -18.916], [3.078, 8.676, -18.94], [7.124, 8.064, -19.24], [1.35, 2.398, -19.002], [6.165, 6.198, -17.785], [1.804, 6.228, -17.691], [6.967, -0.107, -17.764], [2.524, -0.374, -17.91], [8.086, 2.742, -16.876], [5.259, 8.509, -16.434], [3.834, 2.668, -17.758], [0.663, 9.682, -17.587], [4.067, 6.12, -16.354], [8.439, 5.514, -16.58], [4.595, 11.77, -16.502], [0.301, 12.027, -16.418], [5.69, 1.74, -16.255], [2.654, 8.323, -16.387], [7.823, 8.003, -16.434], [1.77, 1.797, -16.419], [6.478, 3.057, -14.226], [2.133, 3.019, -14.239], [4.284, 4.614, -14.166], [2.225, 9.274, -14.128], [6.667, 9.165, -14.22], [8.675, 4.563, -14.09], [4.462, 10.723, -14.053], [0.057, 10.814, -14.072], [6.544, 1.579, -11.995], [4.337, 6.159, -11.984], [2.211, 1.543, -12.013], [2.164, 7.683, -11.998], [6.537, 7.675, -12.016], [8.7, 6.159, -11.948], [0.009, 0.057, -11.93], [4.405, 0.035, -11.942], [4.37, 4.632, -9.802], [0.02, 4.613, -9.786], [6.546, 3.101, -9.806], [8.707, 10.778, -9.795], [4.357, 10.771, -9.796], [2.17, 9.237, -9.817], [2.203, 3.081, -9.824], [6.532, 9.231, -9.83], [4.362, 6.166, -7.621], [6.536, 1.544, -7.637], [0.006, 6.165, -7.617], [2.181, 1.545, -7.639], [4.356, 12.309, -7.619], [8.714, 12.314, -7.616], [6.543, 7.7, -7.641], [2.184, 7.703, -7.633], [8.716, 10.772, -5.448], [6.537, 9.228, -5.448], [8.716, 4.62, -5.448], [6.537, 3.076, -5.448], [4.358, 10.772, -5.448], [2.179, 9.228, -5.448], [4.358, 4.62, -5.448], [2.179, 3.076, -5.448], [8.716, 0.0, -3.269], [6.537, 7.684, -3.269], [8.716, 6.152, -3.269], [6.537, 1.532, -3.269], [4.358, 0.0, -3.269], [2.179, 7.684, -3.269], [4.358, 6.152, -3.269], [2.179, 1.532, -3.269], [8.716, 10.772, -1.09], [6.537, 9.228, -1.09], [8.716, 4.62, -1.09], [6.537, 3.076, -1.09], [4.358, 10.772, -1.09], [2.179, 9.228, -1.09], [4.358, 4.62, -1.09], [2.179, 3.076, -1.09], [8.716, 0.0, 1.09], [6.537, 7.684, 1.09], [8.716, 6.152, 1.09], [6.537, 1.532, 1.09], [4.358, 0.0, 1.09], [2.179, 7.684, 1.09], [4.358, 6.152, 1.09], [2.179, 1.532, 1.09], [8.716, 10.772, 3.269], [6.537, 9.228, 3.269], [8.716, 4.62, 3.269], [6.537, 3.076, 3.269], [4.358, 10.772, 3.269], [2.179, 9.228, 3.269], [4.358, 4.62, 3.269], [2.179, 3.076, 3.269], [8.716, 0.0, 5.448], [6.537, 7.684, 5.448], [8.716, 6.152, 5.448], [6.537, 1.532, 5.448], [4.358, 0.0, 5.448], [2.179, 7.684, 5.448], [4.358, 6.152, 5.448], [2.179, 1.532, 5.448], [4.358, 10.757, 7.624], [0.003, 4.616, 7.627], [-0.008, 10.761, 7.629], [4.351, 4.619, 7.628], [6.534, 9.217, 7.63], [2.177, 3.071, 7.625], [6.534, 3.081, 7.62], [2.172, 9.23, 7.62], [4.358, 12.283, 9.81], [6.529, 1.528, 9.788], [4.334, 6.156, 9.811], [2.18, 1.517, 9.794], [0.011, 6.154, 9.809], [6.535, 7.677, 9.812], [-0.008, 12.298, 9.81], [2.172, 7.719, 9.819], [6.517, 3.112, 11.927], [4.319, 4.602, 11.973], [0.007, 4.589, 11.967], [6.551, 9.216, 11.992], [4.38, 10.768, 12.014], [2.168, 3.011, 11.997], [8.694, 10.806, 12.029], [2.164, 9.283, 11.994], [6.557, 7.607, 14.133], [2.172, 7.628, 14.093], [0.03, 6.041, 14.201], [4.382, 6.083, 14.189], [4.385, 0.002, 14.189], [6.502, 1.66, 14.141], [2.155, 1.429, 14.164], [8.612, -0.007, 14.261], [5.053, 11.285, 16.312], [2.416, 3.201, 16.1], [6.399, 9.083, 16.308], [0.16, 4.505, 16.196], [6.635, 3.391, 16.195], [4.348, 4.717, 16.241], [7.989, 11.095, 16.345], [2.02, 8.608, 16.541], [4.146, 9.248, 17.635], [8.396, 8.62, 17.777], [5.798, 0.847, 17.91], [1.178, 10.705, 18.21], [3.667, 6.55, 17.824], [3.073, 1.875, 18.354], [3.498, 11.631, 18.571], [8.29, 0.411, 18.362], [5.146, 3.357, 18.313], [0.593, 2.534, 17.821], [1.041, 6.448, 17.594], [5.91, 7.66, 18.643], [-0.314, 9.44, 20.166], [4.229, 9.37, 20.252], [1.96, 3.526, 20.248], [6.78, 3.564, 20.398], [2.294, 6.142, 20.022], [7.273, 6.403, 20.371], [4.738, 12.026, 20.79], [0.425, 11.985, 20.775], [6.57, 10.344, 21.59], [1.981, 9.917, 21.397], [-0.043, 4.674, 19.071], [4.386, 4.648, 20.574], [0.68, 7.502, 21.482], [4.823, 7.134, 21.399], [2.458, 1.084, 20.947], [6.867, 1.043, 20.475], [2.581, 6.146, 22.905], [6.91, 6.649, 22.991], [3.87, 0.726, 23.114], [-0.975, 0.231, 22.944], [4.401, 3.654, 23.004], [-0.127, 3.219, 24.578], [6.857, 10.352, 24.175], [1.674, 9.759, 24.02]]}, "structure_relaxed_in_r2scan": {"lattice_angstrom": [[8.716, 0.0, 0.0], [0.0, 12.304, 0.0], [3.276, 5.643, 43.076]], "species": ["Ga", "Ga", "Ga", "Ga", "Ga", "Ga", "Ga", "Ga", "Ga", "Ga", "Ga", "Ga", "Ga", "Ga", "Ga", "Ga", "Ga", "Ga", "Ga", "Ga", "Ga", "Ga", "Ga", "Al", "Al", "Sb", "Al", "Al", "Sb", "Sb", "Sb", "Sb", "Ga", "Sb", "Sb", "Sb", "Ga", "Ga", "Ga", "Sb", "Sb", "Al", "Sb", "Sb", "Al", "Al", "Al", "Ga", "Sb", "Ga", "Sb", "Ga", "Ga", "Sb", "Sb", "Sb", "Al", "Sb", "Al", "Sb", "Al", "Sb", "Al", "Ga", "Sb", "Ga", "Sb", "Ga", "Sb", "Ga", "Sb", "Sb", "Al", "Sb", "Al", "Sb", "Al", "Sb", "Al", "Ga", "Sb", "Ga", "Sb", "Ga", "Sb", "Ga", "Sb", "Sb", "Al", "Sb", "Al", "Sb", "Al", "Sb", "Al", "Ga", "Sb", "Ga", "Sb", "Ga", "Sb", "Ga", "Sb", "Sb", "Sb", "Sb", "Sb", "Al", "Al", "Al", "Al", "Ga", "Sb", "Ga", "Sb", "Ga", "Sb", "Ga", "Sb", "Al", "Sb", "Sb", "Al", "Sb", "Al", "Sb", "Al", "Sb", "Sb", "Ga", "Ga", "Ga", "Sb", "Sb", "Ga", "Ga", "Ga", "Ga", "Ga", "Ga", "Ga", "Ga", "Ga", "Ga", "Ga", "Ga", "Ga", "Ga", "Ga", "Ga", "Ga", "Ga", "Ga", "Ga", "Ga", "Ga", "Ga", "Ga", "Ga", "Ga", "Ga", "Ga", "Ga", "Ga", "Ga", "Ga", "Ga", "Ga", "Ga", "Ga", "Ga", "Ga", "Ga", "Ga", "Ga", "Ga", "Ga", "Ga", "Ga"], "cartesian_positions_angstrom": [[1.132, 4.745, -19.87], [6.345, 10.375, -20.106], [3.684, 10.813, -20.076], [6.521, 2.016, -19.064], [2.797, 8.446, -19.056], [6.897, 8.124, -19.096], [1.719, 2.265, -19.134], [6.322, 5.994, -17.745], [1.815, 6.077, -17.666], [6.959, -0.352, -17.793], [2.587, -0.449, -17.88], [8.395, 3.331, -17.53], [5.361, 8.271, -16.443], [4.126, 2.422, -17.748], [0.621, 9.879, -17.738], [4.127, 6.018, -16.401], [8.53, 5.639, -16.3], [4.596, 12.29, -16.269], [0.298, 12.126, -16.394], [6.351, 1.814, -16.386], [2.65, 8.279, -16.455], [7.943, 8.073, -16.541], [1.718, 1.899, -16.516], [6.512, 3.057, -14.19], [2.146, 3.011, -14.261], [4.303, 4.586, -14.173], [2.224, 9.285, -14.193], [6.558, 9.197, -14.276], [8.7, 4.549, -13.948], [4.403, 10.838, -14.035], [0.024, 10.783, -14.105], [6.533, 1.554, -11.973], [4.344, 6.151, -12.003], [2.191, 1.525, -12.024], [2.192, 7.704, -12.026], [6.523, 7.694, -12.047], [8.715, 6.206, -11.9], [-0.006, 0.026, -11.941], [4.38, 0.031, -11.87], [4.359, 4.629, -9.816], [0.011, 4.642, -9.764], [6.548, 3.103, -9.802], [8.709, 10.77, -9.795], [4.356, 10.764, -9.754], [2.176, 9.23, -9.823], [2.18, 3.084, -9.838], [6.53, 9.224, -9.835], [4.357, 6.155, -7.628], [6.539, 1.538, -7.632], [0.004, 6.168, -7.599], [2.177, 1.541, -7.644], [4.357, 12.318, -7.605], [8.716, 12.307, -7.621], [6.537, 7.687, -7.641], [2.181, 7.691, -7.634], [8.716, 10.772, -5.448], [6.537, 9.228, -5.448], [8.716, 4.62, -5.448], [6.537, 3.076, -5.448], [4.358, 10.772, -5.448], [2.179, 9.228, -5.448], [4.358, 4.62, -5.448], [2.179, 3.076, -5.448], [8.716, 0.0, -3.269], [6.537, 7.684, -3.269], [8.716, 6.152, -3.269], [6.537, 1.532, -3.269], [4.358, 0.0, -3.269], [2.179, 7.684, -3.269], [4.358, 6.152, -3.269], [2.179, 1.532, -3.269], [8.716, 10.772, -1.09], [6.537, 9.228, -1.09], [8.716, 4.62, -1.09], [6.537, 3.076, -1.09], [4.358, 10.772, -1.09], [2.179, 9.228, -1.09], [4.358, 4.62, -1.09], [2.179, 3.076, -1.09], [8.716, 0.0, 1.09], [6.537, 7.684, 1.09], [8.716, 6.152, 1.09], [6.537, 1.532, 1.09], [4.358, 0.0, 1.09], [2.179, 7.684, 1.09], [4.358, 6.152, 1.09], [2.179, 1.532, 1.09], [8.716, 10.772, 3.269], [6.537, 9.228, 3.269], [8.716, 4.62, 3.269], [6.537, 3.076, 3.269], [4.358, 10.772, 3.269], [2.179, 9.228, 3.269], [4.358, 4.62, 3.269], [2.179, 3.076, 3.269], [8.716, 0.0, 5.448], [6.537, 7.684, 5.448], [8.716, 6.152, 5.448], [6.537, 1.532, 5.448], [4.358, 0.0, 5.448], [2.179, 7.684, 5.448], [4.358, 6.152, 5.448], [2.179, 1.532, 5.448], [4.365, 10.768, 7.622], [0.01, 4.626, 7.633], [0.006, 10.772, 7.629], [4.361, 4.628, 7.626], [6.545, 9.226, 7.625], [2.186, 3.075, 7.632], [6.544, 3.082, 7.622], [2.182, 9.233, 7.622], [4.372, 12.292, 9.802], [6.556, 1.509, 9.774], [4.352, 6.173, 9.798], [2.196, 1.521, 9.807], [0.021, 6.163, 9.814], [6.55, 7.684, 9.807], [0.022, 12.294, 9.817], [2.182, 7.716, 9.82], [6.551, 3.09, 11.909], [4.363, 4.597, 11.935], [0.027, 4.597, 11.974], [6.574, 9.256, 11.965], [4.39, 10.795, 12.004], [2.192, 3.029, 12.011], [8.723, 10.831, 12.05], [2.188, 9.286, 11.993], [6.618, 7.636, 14.093], [2.273, 7.599, 14.079], [0.09, 6.079, 14.193], [4.492, 6.046, 14.149], [4.346, 0.013, 14.197], [6.493, 1.643, 14.131], [2.153, 1.511, 14.23], [8.644, 0.026, 14.289], [5.003, 11.199, 16.274], [2.379, 3.268, 16.22], [6.502, 9.093, 16.266], [0.112, 4.628, 16.285], [6.598, 3.557, 15.997], [4.339, 4.782, 16.276], [7.947, 11.248, 16.404], [2.211, 8.496, 16.533], [4.255, 9.199, 17.739], [8.601, 8.839, 17.634], [5.901, 0.68, 17.905], [1.243, 10.791, 18.561], [3.676, 6.549, 17.871], [2.955, 1.923, 18.5], [3.605, 11.667, 18.555], [8.342, 0.462, 18.437], [5.224, 3.125, 18.141], [0.474, 2.647, 17.884], [1.074, 6.544, 17.777], [6.188, 7.712, 18.536], [-0.68, 9.088, 20.107], [4.124, 9.427, 20.331], [1.329, 3.545, 20.462], [6.547, 3.488, 20.586], [2.443, 6.035, 20.092], [6.879, 6.311, 20.503], [4.674, 12.006, 20.884], [0.479, 12.114, 20.824], [6.748, 10.542, 21.659], [1.707, 9.776, 21.005], [-0.317, 4.892, 19.07], [3.933, 3.881, 20.211], [0.657, 7.298, 21.442], [4.606, 7.14, 21.453], [2.494, 1.306, 21.092], [6.82, 0.955, 20.5], [2.752, 5.756, 22.901], [7.245, 6.719, 23.039], [3.812, 0.691, 23.239], [-0.77, 0.334, 23.063], [4.34, 3.462, 22.736], [-0.498, 3.574, 25.189], [6.99, 10.346, 24.264], [1.821, 10.175, 23.463]]}}, {"contact_face": "(111)", "contact_strains_percent": [3.6, -1.1], "area_angstrom2": 107.2, "formula": "Al24Ga86Sb48", "electron_barrier_eV": 0.49, "hole_barrier_eV": 0.36, "interface_energy_J_per_m2": 0.65, "rough_electron_barriers_at_the_semiconductors_upper_and_lower_faces_from_the_field_in_its_middle_eV": [0.41, 0.56], "k_mesh": [4, 2, 1], "largest_force_eV_per_angstrom": 0.065, "relaxation_settled": true, "thickest_mixed_layer_angstrom": 0.0, "contact_atoms": 61, "contact_atoms_over_3.6_angstrom_from_the_semiconductors": 40, "structure_from_the_learned_potential": {"lattice_angstrom": [[8.716, 0.0, 0.0], [0.0, 12.304, 0.0], [-4.068, 1.915, 37.613]], "species": ["Ga", "Ga", "Ga", "Ga", "Ga", "Ga", "Ga", "Ga", "Ga", "Ga", "Ga", "Ga", "Ga", "Ga", "Ga", "Ga", "Ga", "Ga", "Ga", "Ga", "Ga", "Sb", "Ga", "Sb", "Sb", "Sb", "Sb", "Sb", "Al", "Al", "Sb", "Sb", "Al", "Al", "Ga", "Ga", "Sb", "Ga", "Ga", "Sb", "Sb", "Sb", "Sb", "Al", "Sb", "Al", "Sb", "Al", "Sb", "Al", "Ga", "Sb", "Ga", "Sb", "Ga", "Sb", "Ga", "Sb", "Sb", "Al", "Sb", "Al", "Sb", "Al", "Sb", "Al", "Ga", "Sb", "Ga", "Sb", "Ga", "Sb", "Ga", "Sb", "Sb", "Al", "Sb", "Al", "Sb", "Al", "Sb", "Al", "Ga", "Sb", "Ga", "Sb", "Ga", "Sb", "Ga", "Sb", "Sb", "Sb", "Sb", "Sb", "Al", "Al", "Al", "Al", "Ga", "Ga", "Sb", "Ga", "Ga", "Sb", "Sb", "Sb", "Sb", "Sb", "Al", "Al", "Sb", "Sb", "Al", "Al", "Ga", "Ga", "Ga", "Ga", "Ga", "Ga", "Ga", "Ga", "Ga", "Ga", "Ga", "Ga", "Ga", "Ga", "Ga", "Ga", "Ga", "Ga", "Ga", "Ga", "Ga", "Ga", "Ga", "Ga", "Ga", "Ga", "Ga", "Ga", "Ga", "Ga", "Ga", "Ga", "Ga", "Ga", "Ga", "Ga", "Ga", "Ga", "Ga", "Ga", "Ga", "Ga", "Ga", "Ga"], "cartesian_positions_angstrom": [[8.937, 11.233, -16.709], [3.984, 11.304, -16.715], [6.386, 5.126, -15.999], [2.164, 5.086, -15.95], [8.545, 6.746, -15.595], [6.376, 1.08, -15.853], [2.014, 0.784, -15.656], [4.225, 6.811, -15.508], [6.394, 10.89, -15.463], [0.085, 4.659, -14.071], [4.488, 4.648, -14.041], [2.234, 3.087, -14.092], [6.629, 3.11, -14.126], [3.652, 11.142, -14.156], [7.98, 8.97, -14.34], [0.785, 11.107, -14.127], [5.114, 8.899, -14.217], [2.26, 8.93, -14.215], [8.71, 6.034, -12.011], [4.399, 6.008, -11.965], [4.294, 0.041, -12.081], [6.526, 7.709, -12.078], [0.093, 0.028, -12.073], [6.559, 1.48, -12.002], [2.195, 1.668, -11.842], [2.197, 7.545, -11.946], [4.353, 10.792, -9.887], [0.024, 10.781, -9.88], [6.54, 9.268, -9.884], [2.191, 9.218, -9.851], [8.662, 4.63, -9.75], [4.409, 4.602, -9.72], [6.544, 3.012, -9.789], [2.17, 3.183, -9.688], [4.356, 12.279, -7.652], [0.008, 12.274, -7.65], [6.541, 7.75, -7.663], [4.382, 6.193, -7.597], [8.699, 6.192, -7.602], [2.18, 1.521, -7.612], [2.184, 7.706, -7.642], [6.544, 1.498, -7.613], [8.716, 10.772, -5.448], [6.537, 9.228, -5.448], [8.716, 4.62, -5.448], [6.537, 3.076, -5.448], [4.358, 10.772, -5.448], [2.179, 9.228, -5.448], [4.358, 4.62, -5.448], [2.179, 3.076, -5.448], [8.716, 0.0, -3.269], [6.537, 7.684, -3.269], [8.716, 6.152, -3.269], [6.537, 1.532, -3.269], [4.358, 0.0, -3.269], [2.179, 7.684, -3.269], [4.358, 6.152, -3.269], [2.179, 1.532, -3.269], [8.716, 10.772, -1.09], [6.537, 9.228, -1.09], [8.716, 4.62, -1.09], [6.537, 3.076, -1.09], [4.358, 10.772, -1.09], [2.179, 9.228, -1.09], [4.358, 4.62, -1.09], [2.179, 3.076, -1.09], [8.716, 0.0, 1.09], [6.537, 7.684, 1.09], [8.716, 6.152, 1.09], [6.537, 1.532, 1.09], [4.358, 0.0, 1.09], [2.179, 7.684, 1.09], [4.358, 6.152, 1.09], [2.179, 1.532, 1.09], [8.716, 10.772, 3.269], [6.537, 9.228, 3.269], [8.716, 4.62, 3.269], [6.537, 3.076, 3.269], [4.358, 10.772, 3.269], [2.179, 9.228, 3.269], [4.358, 4.62, 3.269], [2.179, 3.076, 3.269], [8.716, 0.0, 5.448], [6.537, 7.684, 5.448], [8.716, 6.152, 5.448], [6.537, 1.532, 5.448], [4.358, 0.0, 5.448], [2.179, 7.684, 5.448], [4.358, 6.152, 5.448], [2.179, 1.532, 5.448], [4.357, 10.752, 7.593], [0.003, 10.747, 7.595], [8.712, 4.594, 7.617], [4.355, 4.597, 7.622], [2.173, 3.07, 7.643], [6.538, 9.199, 7.647], [6.534, 3.069, 7.634], [2.179, 9.197, 7.647], [4.337, 0.089, 9.667], [8.711, 0.049, 9.692], [6.54, 7.611, 9.825], [4.353, 6.101, 9.814], [8.709, 6.073, 9.822], [2.164, 7.604, 9.82], [2.162, 1.588, 9.881], [6.537, 1.574, 9.855], [4.346, 10.706, 11.662], [-0.003, 10.701, 11.761], [6.521, 9.215, 11.946], [2.196, 9.182, 11.952], [4.384, 4.575, 12.02], [8.732, 4.549, 12.066], [2.221, 3.0, 12.194], [6.548, 2.993, 12.155], [4.372, 11.984, 13.913], [8.649, 12.144, 13.947], [0.67, 8.514, 14.11], [5.917, 8.327, 14.212], [8.705, 6.126, 14.196], [3.29, 8.382, 14.242], [4.419, 6.046, 14.218], [0.718, 2.202, 14.358], [6.154, 1.674, 14.292], [3.349, 1.948, 14.408], [2.153, 11.884, 15.337], [6.533, 11.598, 15.362], [2.203, 6.286, 15.588], [6.59, 6.277, 15.614], [4.315, 10.16, 15.859], [0.015, 10.203, 15.877], [0.284, 2.721, 16.828], [4.762, 2.697, 16.446], [2.04, 8.7, 16.758], [6.395, 8.774, 16.743], [0.019, 5.204, 16.806], [4.407, 5.151, 16.77], [6.853, 1.275, 17.014], [2.505, 1.419, 17.085], [2.157, 6.148, 18.237], [6.405, 6.339, 18.21], [4.741, -0.15, 17.799], [0.386, -0.236, 17.735], [1.22, 3.779, 19.258], [5.421, 3.915, 19.076], [3.437, 9.96, 18.505], [7.845, 9.789, 18.56], [3.423, 2.38, 19.383], [7.587, 2.646, 19.292], [5.261, 8.475, 19.331], [0.973, 8.299, 19.358], [2.252, -0.165, 19.546], [6.772, -0.305, 19.531], [4.118, 6.185, 19.91], [-0.319, 6.03, 19.784], [4.608, 4.397, 21.803], [0.136, 4.389, 21.826], [6.716, 9.789, 21.086], [2.335, 9.902, 21.064]]}, "structure_relaxed_in_r2scan": {"lattice_angstrom": [[8.716, 0.0, 0.0], [0.0, 12.304, 0.0], [-4.031, 1.826, 37.665]], "species": ["Ga", "Ga", "Ga", "Ga", "Ga", "Ga", "Ga", "Ga", "Ga", "Ga", "Ga", "Ga", "Ga", "Ga", "Ga", "Ga", "Ga", "Ga", "Ga", "Ga", "Ga", "Sb", "Ga", "Sb", "Sb", "Sb", "Sb", "Sb", "Al", "Al", "Sb", "Sb", "Al", "Al", "Ga", "Ga", "Sb", "Ga", "Ga", "Sb", "Sb", "Sb", "Sb", "Al", "Sb", "Al", "Sb", "Al", "Sb", "Al", "Ga", "Sb", "Ga", "Sb", "Ga", "Sb", "Ga", "Sb", "Sb", "Al", "Sb", "Al", "Sb", "Al", "Sb", "Al", "Ga", "Sb", "Ga", "Sb", "Ga", "Sb", "Ga", "Sb", "Sb", "Al", "Sb", "Al", "Sb", "Al", "Sb", "Al", "Ga", "Sb", "Ga", "Sb", "Ga", "Sb", "Ga", "Sb", "Sb", "Sb", "Sb", "Sb", "Al", "Al", "Al", "Al", "Ga", "Ga", "Sb", "Ga", "Ga", "Sb", "Sb", "Sb", "Sb", "Sb", "Al", "Al", "Sb", "Sb", "Al", "Al", "Ga", "Ga", "Ga", "Ga", "Ga", "Ga", "Ga", "Ga", "Ga", "Ga", "Ga", "Ga", "Ga", "Ga", "Ga", "Ga", "Ga", "Ga", "Ga", "Ga", "Ga", "Ga", "Ga", "Ga", "Ga", "Ga", "Ga", "Ga", "Ga", "Ga", "Ga", "Ga", "Ga", "Ga", "Ga", "Ga", "Ga", "Ga", "Ga", "Ga", "Ga", "Ga", "Ga", "Ga"], "cartesian_positions_angstrom": [[8.889, 11.257, -16.758], [4.008, 11.292, -16.788], [6.357, 5.143, -15.986], [2.187, 5.109, -15.96], [8.584, 6.674, -15.682], [6.352, 1.12, -15.85], [1.999, 0.777, -15.66], [4.259, 6.828, -15.542], [6.376, 10.921, -15.409], [0.136, 4.669, -14.075], [4.497, 4.671, -14.051], [2.239, 3.05, -14.087], [6.657, 3.113, -14.102], [3.645, 11.152, -14.196], [8.013, 8.907, -14.364], [0.708, 11.156, -14.167], [5.136, 8.886, -14.225], [2.212, 8.936, -14.238], [8.72, 6.014, -11.989], [4.399, 6.008, -11.956], [4.296, 0.023, -12.095], [6.539, 7.678, -12.076], [0.081, 0.015, -12.058], [6.554, 1.485, -11.993], [2.194, 1.648, -11.838], [2.196, 7.541, -11.958], [4.359, 10.789, -9.885], [0.03, 10.782, -9.863], [6.55, 9.258, -9.879], [2.197, 9.215, -9.851], [8.67, 4.627, -9.73], [4.398, 4.606, -9.715], [6.54, 3.018, -9.782], [2.171, 3.161, -9.682], [4.361, 12.272, -7.654], [0.007, 12.272, -7.645], [6.54, 7.735, -7.658], [4.38, 6.189, -7.596], [8.7, 6.191, -7.596], [2.181, 1.504, -7.6], [2.184, 7.695, -7.641], [6.542, 1.49, -7.608], [8.716, 10.772, -5.448], [6.537, 9.228, -5.448], [8.716, 4.62, -5.448], [6.537, 3.076, -5.448], [4.358, 10.772, -5.448], [2.179, 9.228, -5.448], [4.358, 4.62, -5.448], [2.179, 3.076, -5.448], [8.716, 0.0, -3.269], [6.537, 7.684, -3.269], [8.716, 6.152, -3.269], [6.537, 1.532, -3.269], [4.358, 0.0, -3.269], [2.179, 7.684, -3.269], [4.358, 6.152, -3.269], [2.179, 1.532, -3.269], [8.716, 10.772, -1.09], [6.537, 9.228, -1.09], [8.716, 4.62, -1.09], [6.537, 3.076, -1.09], [4.358, 10.772, -1.09], [2.179, 9.228, -1.09], [4.358, 4.62, -1.09], [2.179, 3.076, -1.09], [8.716, 0.0, 1.09], [6.537, 7.684, 1.09], [8.716, 6.152, 1.09], [6.537, 1.532, 1.09], [4.358, 0.0, 1.09], [2.179, 7.684, 1.09], [4.358, 6.152, 1.09], [2.179, 1.532, 1.09], [8.716, 10.772, 3.269], [6.537, 9.228, 3.269], [8.716, 4.62, 3.269], [6.537, 3.076, 3.269], [4.358, 10.772, 3.269], [2.179, 9.228, 3.269], [4.358, 4.62, 3.269], [2.179, 3.076, 3.269], [8.716, 0.0, 5.448], [6.537, 7.684, 5.448], [8.716, 6.152, 5.448], [6.537, 1.532, 5.448], [4.358, 0.0, 5.448], [2.179, 7.684, 5.448], [4.358, 6.152, 5.448], [2.179, 1.532, 5.448], [4.362, 10.766, 7.592], [0.005, 10.765, 7.591], [8.717, 4.607, 7.613], [4.36, 4.605, 7.617], [2.177, 3.078, 7.64], [6.543, 9.211, 7.647], [6.542, 3.075, 7.637], [2.181, 9.21, 7.648], [4.35, 0.113, 9.656], [8.722, 0.07, 9.684], [6.548, 7.617, 9.816], [4.361, 6.121, 9.791], [8.718, 6.083, 9.815], [2.17, 7.614, 9.817], [2.173, 1.602, 9.879], [6.547, 1.59, 9.867], [4.346, 10.734, 11.652], [-0.004, 10.702, 11.733], [6.513, 9.215, 11.94], [2.206, 9.189, 11.957], [4.39, 4.641, 12.008], [8.75, 4.579, 12.056], [2.253, 3.025, 12.199], [6.549, 3.038, 12.169], [4.441, 12.028, 13.896], [8.688, 12.205, 13.862], [0.562, 8.546, 14.077], [5.85, 8.387, 14.21], [8.728, 6.131, 14.206], [3.216, 8.41, 14.266], [4.408, 6.097, 14.218], [0.699, 2.233, 14.347], [6.222, 1.69, 14.284], [3.339, 1.937, 14.39], [2.176, 11.903, 15.297], [6.595, 11.62, 15.371], [2.184, 6.283, 15.646], [6.566, 6.329, 15.643], [4.332, 10.199, 15.836], [0.069, 10.282, 15.821], [0.238, 2.694, 16.807], [4.692, 2.617, 16.497], [2.018, 8.723, 16.817], [6.377, 8.812, 16.771], [-0.052, 5.162, 16.818], [4.382, 5.085, 16.727], [6.841, 1.26, 17.071], [2.449, 1.384, 17.144], [2.143, 6.094, 18.289], [6.352, 6.276, 18.245], [4.764, -0.162, 17.756], [0.447, -0.27, 17.719], [1.176, 3.667, 19.279], [5.407, 3.866, 19.095], [3.511, 9.976, 18.484], [7.913, 9.78, 18.501], [3.425, 2.356, 19.418], [7.556, 2.585, 19.37], [5.249, 8.435, 19.365], [0.973, 8.278, 19.382], [2.288, -0.174, 19.584], [6.738, -0.339, 19.536], [4.095, 6.135, 19.96], [-0.296, 5.959, 19.758], [4.646, 4.319, 21.847], [0.143, 4.333, 21.866], [6.811, 9.759, 21.072], [2.422, 9.873, 21.075]]}}, {"contact_face": "(110)", "contact_strains_percent": [3.8, -2.8], "area_angstrom2": 80.4, "formula": "Al18Ga78Sb36", "electron_barrier_eV": 0.68, "hole_barrier_eV": 0.17, "interface_energy_J_per_m2": 0.64, "k_mesh": [4, 2, 1], "largest_force_eV_per_angstrom": 0.079, "relaxation_settled": true, "thickest_mixed_layer_angstrom": 0.0, "contact_atoms": 60, "contact_atoms_over_3.6_angstrom_from_the_semiconductors": 48, "structure_from_the_learned_potential": {"lattice_angstrom": [[0.0, 6.152, 0.0], [-13.075, 0.0, 0.0], [-4.935, 2.473, 41.328]], "species": ["Ga", "Ga", "Ga", "Ga", "Ga", "Ga", "Ga", "Ga", "Ga", "Ga", "Ga", "Ga", "Ga", "Ga", "Ga", "Ga", "Sb", "Ga", "Sb", "Sb", "Sb", "Al", "Sb", "Al", "Sb", "Al", "Ga", "Sb", "Ga", "Sb", "Ga", "Sb", "Sb", "Al", "Sb", "Al", "Sb", "Al", "Ga", "Sb", "Ga", "Sb", "Ga", "Sb", "Sb", "Al", "Sb", "Al", "Sb", "Al", "Ga", "Sb", "Ga", "Sb", "Ga", "Sb", "Sb", "Al", "Sb", "Al", "Sb", "Al", "Ga", "Sb", "Ga", "Sb", "Ga", "Sb", "Sb", "Al", "Sb", "Al", "Sb", "Al", "Sb", "Ga", "Ga", "Ga", "Sb", "Sb", "Al", "Sb", "Sb", "Al", "Sb", "Al", "Ga", "Ga", "Ga", "Ga", "Ga", "Ga", "Ga", "Ga", "Ga", "Ga", "Ga", "Ga", "Ga", "Ga", "Ga", "Ga", "Ga", "Ga", "Ga", "Ga", "Ga", "Ga", "Ga", "Ga", "Ga", "Ga", "Ga", "Ga", "Ga", "Ga", "Ga", "Ga", "Ga", "Ga", "Ga", "Ga", "Ga", "Ga", "Ga", "Ga", "Ga", "Ga", "Ga", "Ga", "Ga", "Ga"], "cartesian_positions_angstrom": [[-2.437, 4.274, -15.357], [-7.756, 3.682, -16.374], [-10.003, 0.592, -15.746], [-3.826, 0.096, -16.347], [-4.867, 2.938, -15.897], [-11.087, 4.46, -15.73], [-6.335, 0.719, -15.503], [0.258, 0.411, -15.748], [-1.118, 2.239, -14.388], [-11.496, 2.391, -14.415], [-8.183, 5.415, -14.378], [-0.158, 4.647, -14.039], [-4.712, 5.017, -14.141], [-6.655, 3.259, -13.992], [-0.002, 5.963, -11.937], [-8.698, 6.164, -12.049], [-2.11, 1.468, -12.031], [-4.377, 6.218, -12.033], [-10.949, 1.452, -11.985], [-6.566, 1.645, -11.878], [-8.734, 4.642, -9.846], [-10.89, 3.051, -9.834], [0.011, 4.561, -9.724], [-2.182, 3.076, -9.872], [-4.338, 4.673, -9.836], [-6.531, 3.17, -9.724], [-8.724, 6.151, -7.638], [-10.885, 1.541, -7.632], [-13.081, 6.172, -7.61], [-2.184, 1.562, -7.656], [-4.338, 6.159, -7.624], [-6.531, 1.535, -7.62], [-8.716, 4.62, -5.448], [-10.896, 3.076, -5.448], [-4.358, 4.62, -5.448], [-6.537, 3.076, -5.448], [0.0, 4.62, -5.448], [-2.179, 3.076, -5.448], [-8.716, 0.0, -3.269], [-10.896, 1.532, -3.269], [-4.358, 0.0, -3.269], [-6.537, 1.532, -3.269], [0.0, 0.0, -3.269], [-2.179, 1.532, -3.269], [-8.716, 4.62, -1.09], [-10.896, 3.076, -1.09], [-4.358, 4.62, -1.09], [-6.537, 3.076, -1.09], [0.0, 4.62, -1.09], [-2.179, 3.076, -1.09], [-8.716, 0.0, 1.09], [-10.896, 1.532, 1.09], [-4.358, 0.0, 1.09], [-6.537, 1.532, 1.09], [0.0, 0.0, 1.09], [-2.179, 1.532, 1.09], [-8.716, 4.62, 3.269], [-10.896, 3.076, 3.269], [-4.358, 4.62, 3.269], [-6.537, 3.076, 3.269], [0.0, 4.62, 3.269], [-2.179, 3.076, 3.269], [-8.716, 0.0, 5.448], [-10.896, 1.532, 5.448], [-4.358, 0.0, 5.448], [-6.537, 1.532, 5.448], [0.0, 0.0, 5.448], [-2.179, 1.532, 5.448], [-0.01, 4.594, 7.592], [-10.876, 3.093, 7.607], [-4.382, 4.612, 7.625], [-2.201, 3.079, 7.626], [-8.688, 4.63, 7.657], [-6.543, 3.044, 7.655], [-10.908, 1.472, 9.718], [-0.051, 6.148, 9.744], [-8.688, 0.018, 9.867], [-4.348, 6.125, 9.819], [-2.204, 1.552, 9.813], [-6.504, 1.586, 9.901], [-10.904, 3.013, 11.855], [-0.081, 4.489, 11.822], [-8.769, 4.59, 12.038], [-6.474, 3.186, 12.108], [-4.281, 4.757, 12.112], [-2.318, 2.911, 12.146], [-3.696, 0.925, 13.467], [-11.18, 1.548, 13.857], [-12.939, 5.845, 14.082], [-9.877, 5.412, 14.389], [-6.167, 1.732, 14.111], [-0.856, 2.233, 14.311], [-11.467, 3.693, 15.434], [-8.05, 0.833, 15.527], [-2.115, 0.186, 15.467], [-0.836, 4.302, 16.158], [-4.481, 1.174, 16.055], [-5.737, 3.586, 15.792], [-10.604, 1.342, 16.378], [-8.021, 4.552, 16.249], [-5.295, 5.474, 17.47], [-2.008, 2.28, 17.095], [-11.789, 5.561, 17.462], [-8.515, 2.499, 17.535], [-4.405, 3.049, 18.08], [-1.253, 6.129, 18.111], [-11.038, 3.175, 18.232], [-7.764, 6.223, 18.25], [-6.499, 2.245, 19.338], [-3.274, 5.259, 19.347], [-13.155, 2.215, 19.21], [-9.837, 5.298, 19.388], [-5.811, 5.878, 20.046], [-2.516, 2.816, 19.942], [-12.371, 6.017, 20.07], [-9.026, 2.93, 20.183], [-6.881, 4.062, 21.42], [-3.528, 0.958, 21.226], [-0.267, 4.038, 21.189], [-10.142, 0.98, 21.234], [-6.022, 1.609, 21.948], [-2.865, 4.589, 21.97], [-12.74, 1.626, 22.0], [-9.326, 4.78, 22.145], [-7.975, 0.666, 23.251], [-4.946, 3.706, 23.231], [-1.713, 0.719, 23.254], [-11.389, 3.791, 23.243], [-7.258, 4.526, 24.48], [-4.517, 0.182, 23.605], [-0.89, 4.323, 23.722], [-10.724, 1.209, 23.778]]}, "structure_relaxed_in_r2scan": {"lattice_angstrom": [[0.0, 6.152, 0.0], [-13.075, 0.0, 0.0], [-5.074, 2.581, 41.352]], "species": ["Ga", "Ga", "Ga", "Ga", "Ga", "Ga", "Ga", "Ga", "Ga", "Ga", "Ga", "Ga", "Ga", "Ga", "Ga", "Ga", "Sb", "Ga", "Sb", "Sb", "Sb", "Al", "Sb", "Al", "Sb", "Al", "Ga", "Sb", "Ga", "Sb", "Ga", "Sb", "Sb", "Al", "Sb", "Al", "Sb", "Al", "Ga", "Sb", "Ga", "Sb", "Ga", "Sb", "Sb", "Al", "Sb", "Al", "Sb", "Al", "Ga", "Sb", "Ga", "Sb", "Ga", "Sb", "Sb", "Al", "Sb", "Al", "Sb", "Al", "Ga", "Sb", "Ga", "Sb", "Ga", "Sb", "Sb", "Al", "Sb", "Al", "Sb", "Al", "Sb", "Ga", "Ga", "Ga", "Sb", "Sb", "Al", "Sb", "Sb", "Al", "Sb", "Al", "Ga", "Ga", "Ga", "Ga", "Ga", "Ga", "Ga", "Ga", "Ga", "Ga", "Ga", "Ga", "Ga", "Ga", "Ga", "Ga", "Ga", "Ga", "Ga", "Ga", "Ga", "Ga", "Ga", "Ga", "Ga", "Ga", "Ga", "Ga", "Ga", "Ga", "Ga", "Ga", "Ga", "Ga", "Ga", "Ga", "Ga", "Ga", "Ga", "Ga", "Ga", "Ga", "Ga", "Ga", "Ga", "Ga"], "cartesian_positions_angstrom": [[-2.466, 4.244, -15.395], [-7.721, 3.664, -16.342], [-10.001, 0.606, -15.753], [-3.812, 0.145, -16.381], [-4.868, 2.891, -15.827], [-11.029, 4.437, -15.767], [-6.448, 0.677, -15.507], [0.276, 0.413, -15.763], [-1.077, 2.262, -14.361], [-11.475, 2.4, -14.404], [-8.311, 5.321, -14.341], [-0.121, 4.667, -14.049], [-4.753, 5.053, -14.162], [-6.672, 3.307, -13.926], [-0.005, 5.96, -11.936], [-8.712, 6.171, -12.021], [-2.101, 1.47, -12.027], [-4.373, 6.217, -12.035], [-10.962, 1.47, -11.969], [-6.566, 1.626, -11.882], [-8.736, 4.653, -9.824], [-10.888, 3.061, -9.813], [0.006, 4.566, -9.718], [-2.179, 3.075, -9.86], [-4.339, 4.674, -9.839], [-6.536, 3.167, -9.727], [-8.726, 6.16, -7.625], [-10.893, 1.531, -7.626], [-13.083, 6.167, -7.606], [-2.189, 1.546, -7.651], [-4.344, 6.155, -7.624], [-6.533, 1.53, -7.619], [-8.716, 4.62, -5.448], [-10.896, 3.076, -5.448], [-4.358, 4.62, -5.448], [-6.537, 3.076, -5.448], [0.0, 4.62, -5.448], [-2.179, 3.076, -5.448], [-8.716, 0.0, -3.269], [-10.896, 1.532, -3.269], [-4.358, 0.0, -3.269], [-6.537, 1.532, -3.269], [0.0, 0.0, -3.269], [-2.179, 1.532, -3.269], [-8.716, 4.62, -1.09], [-10.896, 3.076, -1.09], [-4.358, 4.62, -1.09], [-6.537, 3.076, -1.09], [0.0, 4.62, -1.09], [-2.179, 3.076, -1.09], [-8.716, 0.0, 1.09], [-10.896, 1.532, 1.09], [-4.358, 0.0, 1.09], [-6.537, 1.532, 1.09], [0.0, 0.0, 1.09], [-2.179, 1.532, 1.09], [-8.716, 4.62, 3.269], [-10.896, 3.076, 3.269], [-4.358, 4.62, 3.269], [-6.537, 3.076, 3.269], [0.0, 4.62, 3.269], [-2.179, 3.076, 3.269], [-8.716, 0.0, 5.448], [-10.896, 1.532, 5.448], [-4.358, 0.0, 5.448], [-6.537, 1.532, 5.448], [0.0, 0.0, 5.448], [-2.179, 1.532, 5.448], [-0.012, 4.602, 7.589], [-10.881, 3.096, 7.603], [-4.38, 4.619, 7.622], [-2.2, 3.083, 7.624], [-8.69, 4.631, 7.653], [-6.539, 3.05, 7.655], [-10.906, 1.478, 9.711], [-0.043, 6.168, 9.724], [-8.691, 0.024, 9.844], [-4.342, 6.122, 9.814], [-2.203, 1.548, 9.807], [-6.504, 1.575, 9.901], [-10.924, 3.02, 11.843], [-0.094, 4.51, 11.79], [-8.79, 4.602, 12.019], [-6.49, 3.179, 12.108], [-4.283, 4.74, 12.106], [-2.305, 2.902, 12.139], [-3.723, 0.899, 13.457], [-11.237, 1.596, 13.873], [-12.905, 5.818, 14.074], [-9.852, 5.446, 14.372], [-6.155, 1.741, 14.138], [-0.925, 2.181, 14.308], [-11.417, 3.735, 15.458], [-8.039, 0.841, 15.533], [-2.122, 0.16, 15.463], [-0.87, 4.233, 16.081], [-4.477, 1.151, 16.065], [-5.616, 3.59, 15.804], [-10.669, 1.321, 16.39], [-7.972, 4.558, 16.244], [-5.224, 5.477, 17.507], [-1.924, 2.208, 17.106], [-11.771, 5.525, 17.48], [-8.503, 2.471, 17.504], [-4.377, 2.989, 18.054], [-1.241, 6.022, 18.075], [-11.054, 3.138, 18.206], [-7.746, 6.207, 18.231], [-6.509, 2.278, 19.323], [-3.251, 5.341, 19.4], [-13.162, 2.256, 19.263], [-9.849, 5.334, 19.393], [-5.838, 5.915, 20.053], [-2.557, 2.852, 19.938], [-12.384, 6.044, 20.075], [-9.072, 2.934, 20.141], [-6.837, 4.038, 21.348], [-3.494, 0.989, 21.263], [-0.194, 4.038, 21.197], [-10.046, 0.982, 21.3], [-6.042, 1.572, 21.946], [-2.897, 4.59, 21.948], [-12.743, 1.604, 21.974], [-9.323, 4.7, 22.084], [-8.028, 0.677, 23.257], [-4.951, 3.677, 23.194], [-1.763, 0.819, 23.273], [-11.411, 3.829, 23.252], [-7.24, 4.577, 24.502], [-4.597, 0.125, 23.634], [-0.933, 4.376, 23.721], [-10.786, 1.241, 23.804]]}}], "notes_on_the_results": {"notes": ["in cell 2 the thin contact has sheared, changed its structure or lost its order, as most atoms in its middle have left its crystal's sites, and the interface energy includes what that gained"]}, "run_times": ["structure search with the learned potential PET-MAD, 8 runs (120 to 179 atoms): 463 to 1,093 s each on 16 vCPUs (AMD EPYC, Intel Xeon).", "r²SCAN relaxation in our DFT code, 3 runs (132 to 158 atoms): 189 to 376 s each on 16 vCPUs (Intel Xeon).", "r²SCAN single point in our DFT code (140 atoms): 862 s on 16 vCPUs (AMD EPYC).", "r²SCAN relaxation in our DFT code (179 atoms): 758 s on 60 vCPUs (AMD EPYC).", "r²SCAN single point in our DFT code, 2 runs (158 to 179 atoms): 85 to 188 s each on 60 vCPUs (AMD EPYC, Intel Xeon).", "r²SCAN single point in our DFT code (132 atoms): 274 s on 16 vCPUs (Intel Xeon)."]}